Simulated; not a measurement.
{"formula": "Mn2VF6", "space_group": "P4_2/mnm", "property": "effective masses", "method": {"name": "r²SCAN+U without spin–orbit coupling or phonons, as the bare bands' conductivity masses, averaged over each edge's carriers at 300 K", "program": "The DFT code and BoltzTraP2 26.3.1"}, "notes": ["A carrier's mass is the harmonic mean over directions.", "The distance to the next band is the least at one k-point, among the states within 0.1 eV of the edge.", "The moments are held in their order, which a real crystal may have lost at 300 K. Another order, even of nearly the same energy, can halve or double a heavy mass.", "Values are capped at 50 mₑ. A heavier mass is only rough, and the interpolation's noise can make it far too light.", "These masses can depend strongly on the U, and with the same U two codes differed by a quarter in one of our tests. Real carriers in such a crystal may hop as small polarons, which are left out.", "The remaining notes are on the crystal's structure and ground state.", "In our tests on five chlorides and bromides, the gap in r²SCAN with a U was up to 1.5 eV too narrow. We have tested no fluoride, whose gap may be several eV too narrow.", "r²SCAN+U can choose the wrong magnetic order, or give one to a crystal that really has none."], "caution": "Some of these results are doubtful; see the notes after them.", "values": {"electron_mass_mₑ": 0.56, "electron_masses_by_direction_mₑ": {"in the ab plane": 0.57, "along c": 0.54}, "electron_density_of_states_mass_mₑ": 0.56, "effective_density_of_conduction_states_at_300_K_per_cm3": 1e+19, "conduction_bottom_at": "Γ", "distance_to_the_next_conduction_band_of_its_spin_eV": 1.16, "hole_mass_mₑ": "over 50", "hole_masses_by_direction_mₑ": {"in the ab plane": "over 50", "along c": "over 50"}, "hole_density_of_states_mass_mₑ": 26, "effective_density_of_valence_states_at_300_K_per_cm3": 3.4e+21, "valence_top_at": "Γ", "distance_to_the_next_valence_band_of_its_spin_eV": 0.05}, "structure": {"cell": {"a": 4.859, "c": 9.897}, "sites": [["Mn", "4e", 0, 0, 0.3339], ["V", "2a", 0, 0, 0], ["F", "4f", 0.3031, 0.3031, 0], ["F", "8j", 0.3069, 0.3069, 0.3355]], "relaxed_in": "r²SCAN+U (U = 1.7 eV on Mn and 1 eV on V)", "starting_structure": "a calculated one from the Alexandria database"}, "ground_state": {"method": "r²SCAN+U", "program": "dft", "energy_above_hull_meV_per_atom": 2, "magnetic_order": "antiferromagnetic"}, "notes_on_the_results": {"notes": ["Holes, whose edge lies at Γ: 71 mₑ in the ab plane and over 100000 along c, with a harmonic mean of 110. Their density-of-states mass, with all bands and valleys, is 26.4 mₑ. At the edge's own wavevector, the next band of its spin lies 0.07 eV lower. Among the states within 0.1 eV of the edge, that vertical distance falls to about 0.05 eV."], "on_the_method": {"known_error": "We have no test on magnets or on bands as narrow as its holes', whose masses depend strongly on the functional and the U, and whose real carriers often hop as small polarons."}}, "run_times": {"this_property": ["r²SCAN+U single point with band energies, 6 runs (18 atoms, 192 k-points, spin-polarised): from 17 s (bands at 1 k-point) to 86 s (bands at 320 k-points) on 16 vCPUs, summing to 3.8 min.", "BoltzTraP2, band interpolation and Boltzmann transport (18 atoms, 8 bands, 191 irreducible k-points): 6 s on 4 vCPUs (AMD EPYC).", "Together these used 61 vCPU-minutes."]}}